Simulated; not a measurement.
{"formula": "Sc2Mg2Ag2AuZn", "space_group": "P-4m2", "property": "plasma frequency and Fermi velocity", "method": {"name": "r²SCAN", "program": "The DFT code and BoltzTraP2 26.3.1", "known_error": "In our tests on 28 metals, its plasma frequencies missed the measured ones by 13% in the median and were mostly too high, most of all in the magnets Fe and FeSn, at 1.7 and 2.6 times the measured."}, "notes": ["BoltzTraP2 interpolated the bands from 354 irreducible k-points. The sums over the Fermi surface are at 300 K, without spin–orbit coupling. The plasma frequency is Drude's, unscreened. All electrons are taken to have one mean free path λ, which isn't calculated. Correlations that make electrons heavier are left out."], "values": {"plasma_frequency_eV": 4.99, "rms_fermi_velocity_1e5_m_per_s": 5.58, "resistivity_times_mean_free_path_1e-16_ohm_m2": 11.9, "lowest_plasma_frequency_eV": 4.89, "highest_plasma_frequency_eV": 5.04, "resistivity_times_mean_free_path_along_best_axis_1e-16_ohm_m2": 11.6, "resistivity_times_mean_free_path_along_worst_axis_1e-16_ohm_m2": 12.6}, "structure": {"cell": {"a": 4.701, "c": 6.661}, "sites": [["Sc", "2g", 0, 0.5, 0.249], ["Mg", "2g", 0, 0.5, 0.7487], ["Ag", "1a", 0, 0, 0], ["Ag", "1c", 0.5, 0.5, 0.5], ["Au", "1b", 0.5, 0.5, 0], ["Zn", "1d", 0, 0, 0.5]], "relaxed_in": "r²SCAN", "starting_structure": "a calculated one from the Open Quantum Materials Database"}, "ground_state": {"method": "r²SCAN", "program": "dft", "energy_above_hull_meV_per_atom": 15, "magnetic_order": "none"}, "notes_on_the_results": {"notes": ["The plasma frequency is 5.04 eV in the ab plane and 4.89 along c, with a root mean square of 4.99. On their own k-mesh, these sums have 0.56 states per eV and atom at the Fermi level.", "The resistivity times λ is 11.6 × 10⁻¹⁶ Ω m² in the ab plane and 12.6 along c, with a harmonic mean of 11.9."]}, "run_times": {"this_property": ["r²SCAN single point with band energies, 2 runs (8 atoms, 294 k-points): 17 s (bands at 60 k-points) and 24 s (bands at 144 k-points) on 4 vCPUs (AMD EPYC).", "r²SCAN single point with band energies, 3 runs (8 atoms, 294 k-points): from 18 s (bands at 354 k-points) to 25 s (bands at 320 k-points) on 16 vCPUs (AMD EPYC), summing to 67 s.", "BoltzTraP2, band interpolation and Boltzmann transport, 3 runs (8 atoms, 6 bands): from 6 s (60 irreducible k-points) to 9 s (354 irreducible k-points) on 4 vCPUs (AMD EPYC), summing to 21 s.", "Together these used 22 vCPU-minutes."]}}